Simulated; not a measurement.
{"formula": "NbPd6Sn", "space_group": "P4/mmm", "property": "Bader charges", "method": {"name": "r²SCAN, with Bader's analysis of the density", "program": "our DFT code", "known_error": "In our tests on over 100 crystals, our DFT code's and VASP's mean charges of an element differed by 0.01 e in the median, and by about 0.3 e at most, in perchlorates, where our DFT code's match a calculation with all the electrons."}, "notes": ["Sites are numbered by element in the order of the structure's list, and are given only where an element's atoms differ by 0.05 e or more.", "A Bader charge is not an oxidation state: in a salt it's usually smaller, and in an alloy it also counts how the atoms share the space.", "Our own script averages the atoms' charges, and gives any maximum of the density on a bond between two like atoms of a non-metal or metalloid to those atoms.", "Electrons between the atoms, as in an electride, count as an atom's unless the density has a maximum there.", "The values leave out spin–orbit coupling."], "structure": {"cell": {"a": 3.965, "c": 7.97}, "sites": [["Nb", "1a", 0, 0, 0], ["Pd", "1c", 0.5, 0.5, 0], ["Pd", "1d", 0.5, 0.5, 0.5], ["Pd", "4i", 0, 0.5, 0.2392], ["Sn", "1b", 0, 0, 0.5]], "relaxed_in": "r²SCAN", "starting_structure": "a calculated one from the Alexandria database"}, "values": {"mean_charges_e": {"Nb": 1.53, "Pd": -0.38, "Sn": 0.75}, "charges_of_unlike_sites_e": {"Pd1": -0.43, "Pd2": -0.34, "Pd3": -0.38}, "mean_basin_volumes_Å3": {"Nb": 12.7, "Pd": 16.1, "Sn": 16.2}}, "ground_state": {"method": "r²SCAN", "program": "our DFT code", "energy_above_hull_meV_per_atom": 21, "magnetic_order": "none"}, "run_times": {"this_property": ["Our DFT code, r²SCAN single point with Bader charges (8 atoms, 810 k-points): 22 s on 4 vCPUs (AMD EPYC)."]}}